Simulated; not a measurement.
{"series": "dissociative adsorption, as the face changes (reaction: Ge₂H₆(g) → GeH₃* + GeH₃*; crystal: Ge; cover of the other sites: H)", "what_changes": "the face", "about": "These values are gathered from the members' own records, and the series may have further members that aren't given here. A pair of members is compared in the methods that have both. The methods disagree on it if two put it in opposite orders, each by more than any stated margin, and it's otherwise too close to tell if one is within that margin. Signs are counted likewise. A percentage is null where the mean size is within the margin. Agreement between methods doesn't show that they're right.", "quantities": [{"quantity": "the barrier from the lowest earlier minimum on the surface to the saddle, in eV"}, {"quantity": "the largest rise on the whole way from the reactants to the products, any desorption included, in eV"}, {"quantity": "the saddle's energy from the gas, in eV"}, {"quantity": "the adsorption energy, in eV", "methods_and_checks": ["Plane-wave PAW DFT on slabs in the DFT code, with no zero-point terms. A learned potential proposed the structures, r²SCAN+rVV10 converged them, and any other method is a single point on those. This sort of step missed our check against measurements. Against 3 measured activation energies of hydrides' and HCl's sticking on Si(001) and Ge(001), with zero-point terms added and the lowest of our mechanisms for each, r²SCAN+rVV10 was off by 0.33 eV on average (98% of their mean size), and too low in each. On the same structures the error was 0.26 eV (77%) in HSE06-D3(BJ), 0.21 eV (62%) in rev-vdW-DF2, 0.19 eV (57%) in RPBE. An apparent activation energy of sticking is only a rough measure of the saddle's energy from the gas. RPBE has no dispersion term, so can put a state that dispersion binds, as it does a large adsorbed molecule, far too high. The methods' agreement is therefore also counted without it. A value “on a cluster” is a hybrid's on the slab, corrected to the named method on a cluster that is cut from it, and so isn't independent of that hybrid's."], "members": [{"member": "(001)-2×1, at the two atoms of one dimer (bare Ge and bare Ge)", "note": "Its own record lists a doubt.", "r²SCAN+rVV10": -0.54, "HSE06-D3(BJ)": -0.73, "rev-vdW-DF2": -0.49, "RPBE": 0.24, "ωB97M-V on a cluster": -0.67}, {"member": "(110), at two bonded surface atoms (bare Ge and bare Ge)", "note": "Its own record lists a doubt.", "r²SCAN+rVV10": -0.45, "HSE06-D3(BJ)": -0.62, "rev-vdW-DF2": -0.38, "RPBE": 0.22, "ωB97M-V on a cluster": -0.53}], "agreement": {"margin": 0.03, "all methods but RPBE and ωB97M-V on a cluster": {"on_each_member's_sign": {"agree": 2, "disagree": 0}, "on_each_pair's_order": {"agree": 1, "disagree": 0}}, "all methods": {"on_each_member's_sign": {"agree": 0, "disagree": 2}, "on_each_pair's_order": {"agree": 0, "disagree": 0, "too_close_to_tell": 1}}, "HSE06-D3(BJ) against r²SCAN+rVV10": {"on_each_member's_sign": {"agree": 2, "disagree": 0}, "on_each_pair's_order": {"agree": 1, "disagree": 0}, "mean_difference": -0.18, "mean_absolute_difference_as_percent_of_the_mean_size": 36.4, "mean_absolute_difference_in_changes_between_members_as_percent_of_their_mean_size": 22.2}, "rev-vdW-DF2 against r²SCAN+rVV10": {"on_each_member's_sign": {"agree": 2, "disagree": 0}, "on_each_pair's_order": {"agree": 1, "disagree": 0}, "mean_difference": 0.06, "mean_absolute_difference_as_percent_of_the_mean_size": 12.1, "mean_absolute_difference_in_changes_between_members_as_percent_of_their_mean_size": 22.2}, "RPBE against r²SCAN+rVV10": {"on_each_member's_sign": {"agree": 0, "disagree": 2}, "on_each_pair's_order": {"agree": 0, "disagree": 0, "too_close_to_tell": 1}, "mean_difference": 0.725, "mean_absolute_difference_as_percent_of_the_mean_size": 146.5, "mean_absolute_difference_in_changes_between_members_as_percent_of_their_mean_size": 122.2}, "ωB97M-V on a cluster against r²SCAN+rVV10": {"on_each_member's_sign": {"agree": 2, "disagree": 0}, "on_each_pair's_order": {"agree": 1, "disagree": 0}, "mean_difference": -0.105, "mean_absolute_difference_as_percent_of_the_mean_size": 21.2, "mean_absolute_difference_in_changes_between_members_as_percent_of_their_mean_size": 55.6}}}, {"quantity": "the reaction energy, in eV", "methods_and_checks": ["Plane-wave PAW DFT on slabs in the DFT code, with no zero-point terms. A learned potential proposed the structures, r²SCAN+rVV10 converged them, and any other method is a single point on those. This sort of step missed our check against measurements. Against 3 measured activation energies of hydrides' and HCl's sticking on Si(001) and Ge(001), with zero-point terms added and the lowest of our mechanisms for each, r²SCAN+rVV10 was off by 0.33 eV on average (98% of their mean size), and too low in each. On the same structures the error was 0.26 eV (77%) in HSE06-D3(BJ), 0.21 eV (62%) in rev-vdW-DF2, 0.19 eV (57%) in RPBE. An apparent activation energy of sticking is only a rough measure of the saddle's energy from the gas. RPBE has no dispersion term, so can put a state that dispersion binds, as it does a large adsorbed molecule, far too high. The methods' agreement is therefore also counted without it. A value “on a cluster” is a hybrid's on the slab, corrected to the named method on a cluster that is cut from it, and so isn't independent of that hybrid's."], "members": [{"member": "(001)-2×1, at the two atoms of one dimer (bare Ge and bare Ge)", "note": "Its own record lists a doubt.", "r²SCAN+rVV10": -2.13, "HSE06-D3(BJ)": -2.34, "rev-vdW-DF2": -1.76, "RPBE": -1.2}, {"member": "(110), at two bonded surface atoms (bare Ge and bare Ge)", "note": "Its own record lists a doubt.", "r²SCAN+rVV10": -2.01, "HSE06-D3(BJ)": -2.25, "rev-vdW-DF2": -1.59, "RPBE": -0.79}], "agreement": {"margin": 0.03, "all methods but RPBE": {"on_each_member's_sign": {"agree": 2, "disagree": 0}, "on_each_pair's_order": {"agree": 1, "disagree": 0}}, "all methods": {"on_each_member's_sign": {"agree": 2, "disagree": 0}, "on_each_pair's_order": {"agree": 1, "disagree": 0}}, "HSE06-D3(BJ) against r²SCAN+rVV10": {"on_each_member's_sign": {"agree": 2, "disagree": 0}, "on_each_pair's_order": {"agree": 1, "disagree": 0}, "mean_difference": -0.225, "mean_absolute_difference_as_percent_of_the_mean_size": 10.9, "mean_absolute_difference_in_changes_between_members_as_percent_of_their_mean_size": 25.0}, "rev-vdW-DF2 against r²SCAN+rVV10": {"on_each_member's_sign": {"agree": 2, "disagree": 0}, "on_each_pair's_order": {"agree": 1, "disagree": 0}, "mean_difference": 0.395, "mean_absolute_difference_as_percent_of_the_mean_size": 19.1, "mean_absolute_difference_in_changes_between_members_as_percent_of_their_mean_size": 41.7}, "RPBE against r²SCAN+rVV10": {"on_each_member's_sign": {"agree": 2, "disagree": 0}, "on_each_pair's_order": {"agree": 1, "disagree": 0}, "mean_difference": 1.07, "mean_absolute_difference_as_percent_of_the_mean_size": 51.9, "mean_absolute_difference_in_changes_between_members_as_percent_of_their_mean_size": 241.7}}}]}